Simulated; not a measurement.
{"formula": "MnScInF6", "space_group": "P312", "property": "relaxed structure and formation energy", "method": {"name": "r²SCAN+U (U = 1.7 eV on Mn)", "program": "dft", "known_error": "On oxides and halides with a U in our tests, it missed measured formation enthalpies by 0.03 eV per atom and volumes by 1% on average. Its competing phases and elements may have used any of our builds. Put on one zero, their energies agreed within 0.13 meV per atom in nine of ten, but about one magnetic run in fifty ended in another state."}, "notes": ["A learned potential took the relaxation's first steps, and DFT finished it. No distortion of lower symmetry was looked for, except any that an order of spins or orbitals brings, so the crystal may be unstable against one.", "The hull is built from a list of measured and predicted phases of these elements, in the same method. Most of those were relaxed by a learned potential and then loosely by DFT, which in a few left the potential's cell as it was.", "The energies of the metals with a U, and of O₂, F₂ and Cl₂, each have a shift that is fitted to measured formation enthalpies.", "In our tests on fluorides of Cr and Co, the method favoured the metal's higher valence by about 0.2 eV per metal atom, which bears on the energy above the hull.", "Through its 6 F, Mn shares edges with 3 Sc, and corners with 6 In. Through its 6 F, Sc shares edges with 3 Mn, and corners with 6 In. Through its 6 F, In shares corners with 6 Mn and 6 Sc.", "Our list of phases has no other structure of this formula, so none was compared.", "In our tests on five chlorides and bromides, the gap in r²SCAN with a U was up to 1.5 eV too narrow. We have tested no fluoride, whose gap may be several eV too narrow.", "r²SCAN+U can choose the wrong magnetic order, or give one to a crystal that really has none."], "caution": "Some of these results are doubtful; see the notes after them.", "structure": {"cell": {"a": 5.631, "c": 5.71}, "sites": [["Mn", "1a", 0, 0, 0], ["Sc", "1c", "1/3", "2/3", 0], ["In", "1f", "2/3", "1/3", 0.5], ["F", "6l", 0.0556, 0.3468, 0.1943]], "relaxed_in": "r²SCAN+U (U = 1.7 eV on Mn)", "before_relaxation": {"source": "a calculated one from the Alexandria database", "space_group": "P312", "cell": {"a": 5.701, "c": 5.799}, "sites": [["Mn", "1a", 0, 0, 0], ["Sc", "1c", "1/3", "2/3", 0], ["In", "1f", "2/3", "1/3", 0.5], ["F", "6l", 0.056, 0.3474, 0.1933]]}}, "values": {"formation_energy_eV_per_atom": -3.233, "energy_above_hull_meV_per_atom": 69, "band_gap_eV": 3.91, "gap_is_direct": false, "least_direct_gap_eV": 4.34, "density_g_per_cm3": 3.48, "volume_Å3_per_atom": 17.42, "magnetic_order": "ferromagnetic", "kind_of_order_is_decided_in_this_method": false, "net_moment_μB_per_formula_unit": 5.0, "dimensions_of_bonding": 3, "is_polar": false, "nearest_neighbours_Å": {"Sc–F": 2.03, "Mn–F": 2.13, "In–F": 2.77}, "neighbours": {"Mn": "6 F at 2.13 Å [MnF₆ octahedron, angles 75 to 96°]", "Sc": "6 F at 2.03 Å [ScF₆ octahedron, angles 79 to 96°]", "In": "6 F at 2.77 Å [InF₆ octahedron, angles 85 to 97°]", "F": "1 Sc at 2.03 Å, 1 Mn at 2.13 Å (Sc–F–Mn 103°) and 1 In at 2.77 Å"}, "shortest_distances_of_other_pairs_Å": {"Mn–Sc": 3.25}, "lowest_mixture_of_other_formulas": [{"formula": "ScF3", "space_group": "Pm-3m", "share_of_atoms": 0.444, "formation_energy_eV_per_atom": -4.272, "structure_is_from": "the Materials Project"}, {"formula": "MnF2", "space_group": "P4_2/mnm", "share_of_atoms": 0.333, "formation_energy_eV_per_atom": -2.953, "structure_is_from": "the Materials Project"}, {"formula": "InF2", "space_group": "C2/c", "share_of_atoms": 0.167, "formation_energy_eV_per_atom": -2.512, "structure_is_from": "Alexandria"}, {"formula": "In", "share_of_atoms": 0.056}], "energy_above_that_mixture_meV_per_atom": 69}, "notes_on_the_results": {"notes": ["The lowest orders that were compared lie within 1 meV per magnetic atom of each other, so in this method the crystal would order only below about 10 K, if at all, unless other pairs of spins couple more strongly.", "The formation energy is relative to Mn's fitted energy, hcp Sc (ferromagnetic in r²SCAN, unlike the real metal; the moments lower that metal by about 40 meV per Sc atom), tetragonal In and F₂'s fitted energy.", "The magnetic order is undecided, since the lowest states are too close to rank with confidence.", "The gap depends on the order: in r²SCAN+U and on the same k-points, another state, with opposed spins and no net moment, has a gap that is 0.26 eV wider.", "Occupations of the d shells' natural orbitals, out of 1 for each spin, with U = 1.7 eV on Mn: Mn, majority 1.00 × 3, 0.99 × 2 and minority 0.07 × 2, 0.02 × 3.", "The band gap is indirect, from a point near k = (0.67, −0.33, 0.26) to A. Both edges of the gap belong to the majority spin. The least direct gap within one spin lies at a point near k = (0.58, −0.16, 0.15). Here k is in the reciprocal axes of the conventional cell."]}, "run_times": {"relaxation_and_ground_state": ["The learned potential PET-OMat, first guess at the structure, which DFT may not use (9 atoms): 8 s on 4 vCPUs (AMD EPYC).", "r²SCAN+U single point, 5 runs (spin-polarised): from 8 s (9 atoms, 4×4×4 k-mesh, light settings) to 29 s (18 atoms, 32 k-points, light settings) on 4 vCPUs (AMD EPYC), summing to 85 s.", "r²SCAN+U relaxation (9 atoms, 4×4×4 k-mesh, spin-polarised, 7 steps): 31 s on 4 vCPUs (AMD EPYC).", "r²SCAN+U relaxation, 3 runs (spin-polarised, 2 steps): from 11 s (9 atoms, 392 k-points) to 13 s (18 atoms, 196 k-points) on 16 vCPUs (AMD EPYC), summing to 37 s.", "r²SCAN+U single point with band energies, 3 runs (9 atoms, 392 k-points, spin-polarised): from 11 s (bands at 39 k-points) to 12 s (bands at 71 k-points) on 16 vCPUs (AMD EPYC), summing to 34 s.", "Together these used 27 vCPU-minutes."]}}